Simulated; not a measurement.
{"series": "Binding of L, with a charge of −4, to give Ce(III) with 1 × L, at a net charge of −1", "what_changes": "the ligand L", "about": "These values are gathered from the members' own records, and the series may have further members that aren't given here. A pair of members is compared in the methods that have both. The methods disagree on it if two put it in opposite orders, each by more than any stated margin, and it's otherwise too close to tell if one is within that margin. Signs are counted likewise. A percentage is null where the mean size is within the margin. Agreement between methods doesn't show that they're right.", "quantities": [{"quantity": "log₁₀ K of binding, with 12 outer waters", "methods_and_checks": ["Single points in def2-TZVPD and SMD water, with any CCSD(T) in a local approximation (DLPNO) and near its basis limit, on B3LYP-D4's structures and vibrations of the lowest forms that a learned potential proposed, at 25 °C. Any CCSD(T) has ωB97M-V's outer waters. All methods share their arrangements, which scatter by about 6 kJ/mol a solute, so small differences between members may be chance. Against 553 binding constants that were measured, or follow from measured constants, ωB97M-V's values with 12 outer waters were 2.5 powers of ten off on average (50% of their mean size), with a mean error of +1.8. The other methods' average misses were: PBE0-D3(BJ) 3.3, r²SCAN-D4 2.9, CCSD(T) 2.5 (on 131). Between like-charged cases that differ only in the ion or the ligand, the 2741 changes were off by 67% of their measured mean size, and 92% of the 1754 of a power of ten or more had the right sign. Within one oxidation state, the 2708 changes were off by 67% of their measured mean size, and 92% of the 1736 of a power of ten or more had the right sign. The check of ωB97M-V, whose marks were 2 powers of ten, 50% and 85%, was missed."], "members": [{"member": "1-hydroxyethane-1,1-diphosphonate, as C₂H₄O₇P₂⁴⁻", "note": "[Ce(H₂O)₈]³⁺ + C₂H₄O₇P₂⁴⁻ ⇌ [Ce(C₂H₄O₇P₂)(H₂O)₄]⁻ + 4 H₂O.", "ωB97M-V": 16.6, "PBE0-D3(BJ)": 20.2, "r²SCAN-D4": 18.1}, {"member": "ethylenediaminetetraacetate, as C₁₀H₁₂N₂O₈⁴⁻", "note": "[Ce(H₂O)₈]³⁺ + C₁₀H₁₂N₂O₈⁴⁻ ⇌ [Ce(C₁₀H₁₂N₂O₈)(H₂O)₂]⁻ + 6 H₂O.", "ωB97M-V": 29.3, "PBE0-D3(BJ)": 31.7, "r²SCAN-D4": 30.8}, {"member": "pyrophosphate, as P₂O₇⁴⁻", "note": "[Ce(H₂O)₈]³⁺ + P₂O₇⁴⁻ ⇌ [Ce(P₂O₇)(H₂O)₆]⁻ + 2 H₂O.", "ωB97M-V": 14.8, "PBE0-D3(BJ)": 15.6, "r²SCAN-D4": 15.2}], "agreement": {"margin": 0.5, "all methods": {"on_each_member's_sign": {"agree": 3, "disagree": 0}, "on_each_pair's_order": {"agree": 3, "disagree": 0}}, "PBE0-D3(BJ) against ωB97M-V": {"on_each_member's_sign": {"agree": 3, "disagree": 0}, "on_each_pair's_order": {"agree": 3, "disagree": 0}, "mean_difference": 2.27, "mean_absolute_difference_as_percent_of_the_mean_size": 11.2, "mean_absolute_difference_in_changes_between_members_as_percent_of_their_mean_size": 19.3}, "r²SCAN-D4 against ωB97M-V": {"on_each_member's_sign": {"agree": 3, "disagree": 0}, "on_each_pair's_order": {"agree": 3, "disagree": 0}, "mean_difference": 1.13, "mean_absolute_difference_as_percent_of_the_mean_size": 5.6, "mean_absolute_difference_in_changes_between_members_as_percent_of_their_mean_size": 7.6}}}, {"quantity": "log₁₀ K of binding, with no outer waters", "methods_and_checks": ["Single points in def2-TZVPD and SMD water, with any CCSD(T) in a local approximation (DLPNO) and near its basis limit, on B3LYP-D4's structures and vibrations of the lowest forms that a learned potential proposed, at 25 °C. Each species' form was chosen by ωB97M-V, allowing for outer waters, and so needn't be its lowest without them, or in another method. Against 553 binding constants that were measured, or follow from measured constants, ωB97M-V's values with no outer waters were 9.3 powers of ten off on average (185% of their mean size), with a mean error of +9.3. The other methods' average misses were: PBE0-D3(BJ) 10.0, r²SCAN-D4 10.1, LC-ωPBE-D3(BJ) 10.4, CCSD(T) 9.1 (on 188). Between like-charged cases that differ only in the ion or the ligand, the 2741 changes were off by 121% of their measured mean size, and 93% of the 1754 of a power of ten or more had the right sign. Within one oxidation state, the 2708 changes were off by 120% of their measured mean size, and 93% of the 1736 of a power of ten or more had the right sign. The check of ωB97M-V, whose marks were 2 powers of ten, 50% and 85%, was missed."], "members": [{"member": "1-hydroxyethane-1,1-diphosphonate, as C₂H₄O₇P₂⁴⁻", "note": "[Ce(H₂O)₈]³⁺ + C₂H₄O₇P₂⁴⁻ ⇌ [Ce(C₂H₄O₇P₂)(H₂O)₄]⁻ + 4 H₂O.", "ωB97M-V": 31.6, "PBE0-D3(BJ)": 34.3, "r²SCAN-D4": 33.3, "LC-ωPBE-D3(BJ)": 34.1}, {"member": "ethylenediaminetetraacetate, as C₁₀H₁₂N₂O₈⁴⁻", "note": "[Ce(H₂O)₈]³⁺ + C₁₀H₁₂N₂O₈⁴⁻ ⇌ [Ce(C₁₀H₁₂N₂O₈)(H₂O)₂]⁻ + 6 H₂O.", "ωB97M-V": 43.6, "PBE0-D3(BJ)": 44.7, "r²SCAN-D4": 43.0, "LC-ωPBE-D3(BJ)": 46.8}, {"member": "pyrophosphate, as P₂O₇⁴⁻", "note": "[Ce(H₂O)₈]³⁺ + P₂O₇⁴⁻ ⇌ [Ce(P₂O₇)(H₂O)₆]⁻ + 2 H₂O.", "ωB97M-V": 30.0, "PBE0-D3(BJ)": 31.9, "r²SCAN-D4": 32.3, "LC-ωPBE-D3(BJ)": 30.9}], "agreement": {"margin": 0.5, "all methods": {"on_each_member's_sign": {"agree": 3, "disagree": 0}, "on_each_pair's_order": {"agree": 3, "disagree": 0}}, "PBE0-D3(BJ) against ωB97M-V": {"on_each_member's_sign": {"agree": 3, "disagree": 0}, "on_each_pair's_order": {"agree": 3, "disagree": 0}, "mean_difference": 1.9, "mean_absolute_difference_as_percent_of_the_mean_size": 5.4, "mean_absolute_difference_in_changes_between_members_as_percent_of_their_mean_size": 11.8}, "r²SCAN-D4 against ωB97M-V": {"on_each_member's_sign": {"agree": 3, "disagree": 0}, "on_each_pair's_order": {"agree": 3, "disagree": 0}, "mean_difference": 1.13, "mean_absolute_difference_as_percent_of_the_mean_size": 4.4, "mean_absolute_difference_in_changes_between_members_as_percent_of_their_mean_size": 21.3}, "LC-ωPBE-D3(BJ) against ωB97M-V": {"on_each_member's_sign": {"agree": 3, "disagree": 0}, "on_each_pair's_order": {"agree": 3, "disagree": 0}, "mean_difference": 2.2, "mean_absolute_difference_as_percent_of_the_mean_size": 6.3, "mean_absolute_difference_in_changes_between_members_as_percent_of_their_mean_size": 16.9}}}, {"quantity": "the product's shortest bond from the centre to that ligand, in Å", "methods_and_checks": ["B3LYP-D4 in C-PCM water, with no outer waters. Each species' form was chosen by ωB97M-V, allowing for outer waters, and so needn't be its lowest without them, or in another method."], "members": [{"member": "1-hydroxyethane-1,1-diphosphonate, as C₂H₄O₇P₂⁴⁻", "note": "In [Ce(C₂H₄O₇P₂)(H₂O)₄]⁻.", "B3LYP-D4": 2.345}, {"member": "ethylenediaminetetraacetate, as C₁₀H₁₂N₂O₈⁴⁻", "note": "In [Ce(C₁₀H₁₂N₂O₈)(H₂O)₂]⁻.", "B3LYP-D4": 2.423}, {"member": "pyrophosphate, as P₂O₇⁴⁻", "note": "In [Ce(P₂O₇)(H₂O)₆]⁻.", "B3LYP-D4": 2.374}]}]}